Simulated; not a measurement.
{"formula": "CsAuUTe3", "space_group": "Cmcm", "property": "refractive index and optical absorption", "method": {"name": "r²SCAN+rVV10 by independent particles, moved to HSE06's gap, without excitons, local fields, phonons or spin–orbit coupling", "program": "dft", "known_error": "We have no test on magnets, and in our tests on 54 other crystals with direct gaps over 1.2 eV, it missed the refractive index measured below the gap by 3% on average."}, "notes": ["Spin–orbit coupling, which is left out, splits a partly filled f shell, and may change the gap and this spectrum markedly.", "The onsets share the error of HSE06's gap. We have no test on such magnets, and in our tests on four magnetic dioxides of actinides HSE06 missed the measured gap by 0.3 eV on average.", "The remaining notes are on the crystal's structure and ground state.", "A partly filled 5f shell has several states in r²SCAN, and a calculation can end in one that is up to 0.1 eV per atom above the lowest, with another gap and another ranking of the magnetic orders.", "The ground state's moments on uranium are the spins alone, without the orbital moments that spin–orbit coupling brings. The real moments on uranium, and their order, may be quite different, or they may vanish.", "Spin–orbit coupling, which is left out, splits the 5f bands of uranium, and may change the band gap markedly.", "With moments on an open 5f shell, the gap in r²SCAN+rVV10 was typically one to two thirds of HSE06's in our tests, both without spin–orbit coupling, which may narrow them.", "r²SCAN+rVV10 can choose the wrong magnetic order, or give one to a crystal that really has none."], "caution": "Some of these results are doubtful; see the notes after them.", "structure": {"cell": {"a": 4.394, "b": 16.778, "c": 11.434}, "sites": [["Cs", "4c", 0, 0.2508, 0.25], ["Au", "4c", 0, 0.5389, 0.25], ["U", "4a", 0, 0, 0], ["Te", "4c", 0, 0.936, 0.25], ["Te", "8f", 0, 0.3737, 0.5481]], "relaxed_in": "r²SCAN+rVV10", "starting_structure": "a calculated one from the Materials Project"}, "values": {"refractive_index_at_long_wavelengths": 2.79, "electronic_permittivity": 7.82, "refractive_index_at_589_nm": 3.3, "refractive_index_at_589_nm_by_polarisation": {"along a": 3.46, "along b": 2.87, "along c": 3.57}, "birefringence_at_long_wavelengths": 0.416, "birefringence_at_589_nm": 0.703, "abbe_number": null, "onset_of_direct_absorption_at_1_per_μm_eV": 1.68, "onset_above_band_gap_eV": 0.36, "onset_of_direct_absorption_at_10_per_μm_eV": 2.17, "direct_absorption_at_589_nm_per_μm": 6.4, "efficiency_of_an_ideal_solar_cell_0.5_μm_thick_by_direct_absorption_percent": 22.0}, "ground_state": {"method": "r²SCAN+rVV10", "program": "dft", "energy_above_hull_meV_per_atom": 0, "magnetic_order": "antiferromagnetic", "kind_of_order_is_decided_in_this_method": false}, "notes_on_the_results": {"notes": ["Every transition is moved up by 0.84 eV, which makes the least direct gap 1.49 eV, as in HSE06. The band gap in HSE06 is 1.32 eV, and without phonons nothing is absorbed between the two.", "The transition across r²SCAN+rVV10's least direct gap is forbidden or nearly so: its Kane energy 2|p|²/m is under 0.01 eV. The first transition at that point whose mean Kane energy is 1 eV or more lies 2.48 eV higher.", "Some polarisation reaches 1 per μm at 1.67 eV, and at 1.80 eV all of them do, a spread of 0.13 eV. By axis, it is first reached at 1.68 eV along a, 1.80 eV along b and 1.67 eV along c.", "Up to 8 eV, the mean ε₂, smoothed by 0.1 eV, has peaks of 5.1 at 2.8 eV, 9.4 at 4.7 eV and 7.5 at 6.7 eV.", "Light of 589 nm lies above the direct gap, so the index there is the real part of a complex one, which we haven't tested and which can change fast with the wavelength. The mean index rises by 0.1357 from 656 to 486 nm, for an Abbe number of 17.0, which doesn't count, since the crystal absorbs at or near those wavelengths.", "The mean indices, the absorption, its onsets and the efficiency are from n and k averaged over the three principal polarisations, whose permittivities are the eigenvalues of the complex tensor. The electronic permittivity is the mean of those eigenvalues in the static limit, and so needn't be the mean index squared. At 589 nm the three polarisations have indices of 2.87, 3.46 and 3.57, and coefficients 4πk/λ of 2.0, 6.8 and 11 per μm. Where the polarisations differ much, a real film or powder can be far from their mean, depending on its grains' size and orientation.", "Sunlight (AM1.5G) offers 35.5 mA/cm² above the band gap of 1.32 eV, of which a film 500 nm thick on a mirror, with no reflection at its front, absorbs 23.7 by direct transitions. With only the radiative loss of a perfect absorber with that gap, a film's efficiency would be 22.0%. That is as uncertain as the absorption near the edge.", "The shift exceeds the gap that it corrects, so the strength of the absorption near the edge is uncertain. Where that absorption is strong, the index is uncertain too, even at long wavelengths. A first run for the transitions at the least direct gap, which isn't listed, settled in another electronic state. It was repeated from the ground state's saved density, and its time includes finding that density again. That density is from an SCF without the optical output, with a smearing of 0.05 eV, starting moments of up to 2.19 μB (the ground state's reach 2.19) and the setting mixing: {negative_modes: turned}. The listed iterations are the optical run's alone. In a magnet one shift for all transitions is crude, and those within an ion's own shell, which colour many such crystals, are missing. With uranium, spin–orbit coupling could lower the edge by anything from almost nothing to about 1.2 eV, and no value from this spectrum is corrected for that. If p, d or f levels of Au, uranium and Te form a band edge, spin–orbit coupling mixes them, which can brighten a weak or forbidden transition, though not one that parity forbids, and can shrink the spread between polarisations. r²SCAN+rVV10 misplaces the f levels of uranium, so the transitions from or to them are unreliable."]}, "run_times": {"this_property": ["HSE06 single point with band energies, 2 runs (24 atoms, 8 k-points, bands at 5 k-points, spin-polarised): 28 to 80 min each on 32 vCPUs (AMD EPYC).", "PBEsol+U single point, 2 runs (24 atoms, 4 k-points, spin-polarised): 34 s to 10 min each on 4 vCPUs (AMD EPYC).", "PBEsol+U search for the lowest filling of the orbitals (24 atoms, 4 k-points, spin-polarised, light settings): 10 min on 4 vCPUs (AMD EPYC).", "r²SCAN+rVV10 single point with independent-particle optics, with its SCF unconverged (24 atoms, 60 k-points, 191 empty bands, spin-polarised): 8.1 min on 16 vCPUs (AMD EPYC).", "r²SCAN+rVV10 single point with independent-particle optics (24 atoms, 60 k-points, 191 empty bands, k·p interpolation between the k-points, spin-polarised): 76 min on 32 vCPUs (AMD EPYC).", "r²SCAN+rVV10 single point with independent-particle optics (24 atoms, 60 k-points, 1 k-point for the optics, 88 empty bands, spin-polarised): 23 min on 16 vCPUs (Intel Xeon).", "Together these used 108 vCPU-hours."]}}